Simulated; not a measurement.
{"formula": "KSr2SbCl8", "space_group": "P2/m", "property": "effective masses", "method": {"name": "r²SCAN+rVV10 without spin–orbit coupling or phonons, as the bare bands' conductivity masses, averaged over each edge's carriers at 300 K", "program": "The DFT code and BoltzTraP2 26.3.1", "known_error": "In our tests against HSE06 with spin–orbit coupling, r²SCAN's mean masses were 8% off for the electrons of 12 semiconductors and 13% off for the holes of nine, which were mostly too light."}, "notes": ["A carrier's mass is the harmonic mean over directions.", "The distance to the next band is the least at one k-point, among the states within 0.1 eV of the edge.", "Spin–orbit coupling on its heavy atoms can change the masses markedly.", "Values are capped at 50 mₑ. A heavier mass is only rough, and the interpolation's noise can make it far too light.", "Coordinates of k are in the reciprocal axes of the conventional cell.", "The remaining notes are on the crystal's structure and ground state.", "The gap of a halide in r²SCAN+rVV10 is typically 25 to 35% too narrow, by our tests.", "With spin–orbit coupling a gap in r²SCAN+rVV10 is usually too narrow, so it needn't be nearer the real one than the gap without."], "values": {"electron_mass_mₑ": 1.3, "electron_masses_by_direction_mₑ": {"at 2° from [101]": 0.46, "at 2° from [10−1]": 8.9, "along b": "over 50"}, "electron_density_of_states_mass_mₑ": 4.0, "effective_density_of_conduction_states_at_300_K_per_cm3": 2e+20, "conduction_bottom_at": "zone-boundary point k = (0.5, 0.5, 0)", "distance_to_the_next_conduction_band_eV": 0.47, "hole_mass_mₑ": 1.9, "hole_masses_by_direction_mₑ": {"at 5° from the normal to the ab plane": 1.1, "at 5° from a": 1.7, "along b": 15}, "hole_density_of_states_mass_mₑ": 2.2, "effective_density_of_valence_states_at_300_K_per_cm3": 8.4e+19, "valence_top_at": "zone-boundary point k = (0.5, 0.5, 0)", "distance_to_the_next_valence_band_eV": 0.75}, "structure": {"cell": {"a": 6.457, "b": 8.89, "c": 6.515, "beta": 90.39}, "sites": [["K", "1a", 0, 0, 0], ["Sr", "2l", 0.5, 0.2483, 0.5], ["Sb", "1b", 0, 0.5, 0], ["Cl", "2m", 0.2569, 0, 0.3759], ["Cl", "2n", 0.2403, 0.5, 0.3429], ["Cl", "4o", 0.2422, 0.2836, 0.8598]], "relaxed_in": "r²SCAN+rVV10", "starting_structure": "a calculated one from the Alexandria database"}, "ground_state": {"method": "r²SCAN+rVV10", "program": "dft", "energy_above_hull_meV_per_atom": 89, "magnetic_order": "none"}, "notes_on_the_results": {"notes": ["Electrons, whose edge lies at the zone-boundary point k = (0.5, 0.5, 0): 0.46 mₑ at 2° from [101], 8.86 at 2° from [10−1] and 370 along b, with a harmonic mean of 1.30. Their density-of-states mass, with all bands and valleys, is 3.97 mₑ. At the edge's own wavevector, the next band lies 0.77 eV higher. Among the states within 0.1 eV of the edge, that vertical distance falls to about 0.47 eV."]}, "run_times": {"this_property": ["r²SCAN+rVV10 single point with band energies, 5 runs (12 atoms, 24 k-points): from 12 s (bands at 52 k-points) to 27 s (bands at 272 k-points) on 16 vCPUs, summing to 84 s.", "BoltzTraP2, band interpolation and Boltzmann transport (12 atoms, 2 bands, 567 irreducible k-points): 6 s on 4 vCPUs (AMD EPYC).", "Together these used 23 vCPU-minutes."]}}